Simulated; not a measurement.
{"formula": "Mg3MnO4", "space_group": "Cmmm", "property": "altermagnetism and spin splitting", "method": {"name": "r²SCAN+U (U = 1.7 eV on Mn)", "program": "dft", "known_error": "Its classing of a given order agreed with a second analysis for all 137 antiferromagnets in our tests, so it is as sure as the calculated order and structure."}, "notes": ["The remaining notes are on the crystal's structure and ground state.", "In our tests on oxides of divalent Mn or Ni, the gap in r²SCAN with a U was mostly too narrow, by up to 1.8 eV.", "r²SCAN+U can choose the wrong magnetic order, or give one to a crystal that really has none."], "structure": {"cell": {"a": 6.057, "b": 8.551, "c": 3.013}, "sites": [["Mg", "2a", 0, 0, 0], ["Mg", "4f", 0.25, 0.25, 0.5], ["Mn", "2b", 0.5, 0, 0], ["O", "4h", 0.239, 0, 0.5], ["O", "4i", 0, 0.2453, 0]], "relaxed_in": "r²SCAN+U (U = 1.7 eV on Mn)", "starting_structure": "a calculated one from the Alexandria database"}, "values": {"is_altermagnet": false, "largest_spin_moment_within_a_sphere_μB": 4.22}, "ground_state": {"method": "r²SCAN+U", "program": "dft", "energy_above_hull_meV_per_atom": 21, "magnetic_order": "antiferromagnetic"}, "notes_on_the_results": {"notes": ["In the calculated order, spins are opposed in all of the Mn–Mn pairs at 3.01 Å. The real crystal's pattern can be another.", "It isn't an altermagnet, since a translation takes one spin's atoms to the other's, which makes the two spins' bands the same at every k-point. None of the orders that were searched is one."]}}